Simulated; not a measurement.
{"formula": "LaMg3Ag2", "space_group": "P6/mmm", "property": "optical response and colour of a metal", "method": {"name": "r²SCAN", "program": "dft", "known_error": "In our tests on 21 metals, its reflectance near 633 nm missed the measured one by 4 percentage points in the median, but by 19 to 28 in copper, TiN and AuAl₂, and in an earlier test by 38 in VN."}, "notes": ["The spectrum is that of independent particles, without local fields or spin–orbit coupling. The free electrons' damping isn't calculated, but taken as 0.1 eV. The transitions between bands are smeared by 0.1 eV, and their lifetimes, which would smooth peaks and dips, are left out.", "A reflectance is a flat surface's at normal incidence, and the colour is that of its mirror reflection in daylight. They and ε are means over polarisations. The film is free-standing and has that mean ε, and the sunlight is AM1.5G. The sphere is far smaller than the wavelength, and a value for a range is a mean over photon energy.", "r²SCAN puts the filled d bands of Ag too high, so any transitions from them begin too low, in a true metal by some tenths of an eV. r²SCAN misplaces the f levels of La, so the transitions from or to them are unreliable.", "The lowest plasmon is taken as the first energy at which ε₁ rises through zero with an ε₂ under 2, or under 5 if that zero is sharp. The strongest peak of energy loss can lie far higher. Over 8 eV ε₁ often grazes zero, so the plasmon can be many eV wide, and another zero could have counted. Its energy hasn't been tested against measurement."], "values": {"unscreened_plasma_energy_of_free_electrons_eV": 3.53, "least_unscreened_plasma_energy_over_polarisations_eV": 2.58, "polarisation_of_plasmon_and_onset": "along c", "lowest_plasmon_eV": 9.74, "interband_onset_eV": null, "reflectance_percent": {"450 nm": 64, "550 nm": 70, "633 nm": 73, "650 nm": 74}, "permittivity_at_633_nm": {"ε1": -14, "ε2": 13}, "interband_ε2": {"0.5 eV": 111, "0.75 eV": 66, "1 eV": 42, "1.25 eV": 30, "1.5 eV": 21, "2 eV": 12, "3 eV": 4.6, "5 eV": 4.3}, "plasmonic_quality_−ε1/ε2_at_633_nm": 1.1, "colour_CIELAB": {"L*": 87, "a*": 1, "b*": 6, "C*": 6}, "sunlight_absorbed_by_an_opaque_piece_percent": 28, "daylight_through_a_10_nm_film_percent": 35, "width_of_hyperbolic_range_eV": 0.0, "absorption_of_a_small_sphere_in_water_um2_per_um3": {"400 to 700 nm": 30, "700 to 1350 nm": 3.8}, "mean_interband_ε2_from_800_to_2500_nm": 49}, "structure": {"cell": {"a": 10.231, "c": 4.62}, "sites": [["La", "1a", 0, 0, 0], ["La", "2d", "1/3", "2/3", 0.5], ["Mg", "3f", 0.5, 0, 0], ["Mg", "6k", 0.2997, 0, 0.5], ["Ag", "6l", 0.1876, 0.3752, 0]], "relaxed_in": "r²SCAN", "starting_structure": "a calculated one from the Alexandria database"}, "ground_state": {"method": "r²SCAN", "program": "dft", "energy_above_hull_meV_per_atom": 0, "magnetic_order": "none"}, "notes_on_the_results": {"notes": ["The free electrons' plasma energy is 3.53 eV (2.6 across c and 4.9 along c). The plasmon is given for light polarised along c, where the crystal conducts best. That polarisation's ε₁ first rises through zero at 3.28 eV, but with an ε₂ of 3.9 that is too damped to count as a plasmon. With such a loss a zero counts only if its width is under a fifth of its energy, and this one's width is 0.76 eV. The lowest zero that is sharp, or has little loss, is the plasmon at 9.74 eV.", "Up to 8 eV, the mean ε₂ of the transitions between bands has a local peak of 7.3 at 3.8 eV. For light polarised along c, the ε₂ of the transitions between bands is already over 1 at 0.3 eV, the lowest energy that is looked at, so no onset is given. A clear window, in which it stays under 1 just above the plasmon, is looked for only where the plasmon lies under 5 eV.", "At 633 nm, depending on the polarisation, it reflects 72% across c and 76% along c, a contrast of 4 points.", "Between 0.5 and 5 eV, a small sphere of it in water absorbs with its most prominent peak at 3.08 eV, where its cross-section for each volume is 70 μm² per μm³ and ε is −2.0 + 3.5i for the polarisation that absorbs most. By 5 eV that cross-section has risen further, to 113. The sphere's plasmon needs ε₁ near −3.5 and a small ε₂.", "From 3.29 eV to 3.69 eV, ε₁ is negative for one polarisation and positive for another. But to count as hyperbolic it has to be larger in size than ε₂ in both, and no such range is 0.05 eV wide. Within that stretch it comes nearest at 3.44 eV, where ε is −2.7 + 6.3i across c and 1.2 + 5.6i along c."]}, "run_times": {"this_property": ["r²SCAN single point with independent-particle optics (18 atoms, 250 k-points, 274 bands, k·p interpolation between the k-points): 4.2 min on 4 vCPUs (Intel Xeon)."]}}